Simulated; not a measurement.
{"formula": "CsI3", "space_group": "Pnma", "property": "Bader charges", "method": {"name": "r²SCAN+rVV10, with Bader's analysis of the density", "program": "our DFT code", "known_error": "In our tests on over 100 crystals, our DFT code's and VASP's mean charges of an element differed by 0.01 e in the median, and by about 0.3 e at most, in perchlorates, where our DFT code's match a calculation with all the electrons."}, "notes": ["Sites are numbered by element in the order of the structure's list, and are given only where an element's atoms differ by 0.05 e or more.", "A Bader charge is not an oxidation state: in a salt it's usually smaller, and in an alloy it also counts how the atoms share the space.", "Our own script averages the atoms' charges, and gives any maximum of the density on a bond between two like atoms of a non-metal or metalloid to those atoms.", "The values leave out spin–orbit coupling.", "The remaining notes are on the crystal's structure and ground state.", "The gap of a halide in r²SCAN+rVV10 is typically 25 to 35% too narrow, by our tests.", "With spin–orbit coupling a gap in r²SCAN+rVV10 is usually too narrow, so it needn't be nearer the real one than the gap without."], "values": {"mean_charges_e": {"Cs": 0.82, "I": -0.27}, "charges_of_unlike_sites_e": {"I1": -0.02, "I2": -0.47, "I3": -0.33}, "mean_basin_volumes_Å3": {"Cs": 39.0, "I": 48.8}}, "structure": {"cell": {"a": 10.94, "b": 6.756, "c": 10.054}, "sites": [["Cs", "4c", 0.1724, 0.25, 0.0316], ["I", "4c", 0.1246, 0.25, 0.5486], ["I", "4c", 0.3368, 0.25, 0.3562], ["I", "4c", 0.4274, 0.25, 0.7613]], "relaxed_in": "r²SCAN+rVV10", "starting_structure": "a measured one from the Crystallography Open Database"}, "ground_state": {"method": "r²SCAN+rVV10", "program": "our DFT code", "energy_above_hull_meV_per_atom": 0, "magnetic_order": "none"}, "run_times": {"this_property": ["Our DFT code, r²SCAN+rVV10 single point with Bader charges (16 atoms, 54 k-points): 19 s on 16 vCPUs (AMD EPYC)."]}}